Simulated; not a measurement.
{"formula": "Ga8O5(BO4)(BO3)3", "space_group": "Cm", "property": "refractive index and optical absorption", "method": {"name": "r²SCAN by independent particles, moved to HSE06's gap, without excitons, local fields, phonons or spin–orbit coupling", "program": "dft", "known_error": "In our tests on 54 crystals with direct gaps over 1.2 eV, it missed the refractive index measured below the gap by 3% on average, while Abbe numbers were about a quarter too high, and absorption near the edge was often only half the measured."}, "notes": ["The remaining notes are on the crystal's structure and ground state.", "The gap in r²SCAN is typically 20 to 30% too narrow, by our tests."], "caution": "The crystal's structure or ground state is in some doubt; see the notes after the results.", "values": {"refractive_index_at_long_wavelengths": 1.68, "electronic_permittivity": 2.84, "refractive_index_at_589_nm": 1.7, "refractive_index_at_589_nm_by_polarisation": {"at 12° from c": 1.68, "at 32° from a": 1.69, "along b": 1.73}, "birefringence_at_long_wavelengths": 0.042, "birefringence_at_589_nm": 0.043, "abbe_number": 62, "onset_of_direct_absorption_at_1_per_μm_eV": 5.87, "onset_above_band_gap_eV": 1.05, "onset_of_direct_absorption_at_10_per_μm_eV": 7.01, "direct_absorption_at_589_nm_per_μm": 0, "efficiency_of_an_ideal_solar_cell_0.5_μm_thick_by_direct_absorption_percent": 0.0}, "structure": {"cell": {"a": 15.157, "b": 5.738, "c": 10.84, "beta": 134.01}, "sites": [["Ga", "2a", 0, 0, 0], ["Ga", "2a", 0.014, 0, 0.5555], ["Ga", "2a", 0.1478, 0, 0.4558], ["Ga", "2a", 0.8184, 0, 0.1646], ["Ga", "4b", 0.2423, 0.2491, 0.3237], ["Ga", "4b", 0.2455, 0.2474, 0.8314], ["B", "2a", 0.2048, 0, 0.0426], ["B", "2a", 0.4914, 0, 0.0368], ["B", "2a", 0.4916, 0, 0.5978], ["B", "2a", 0.7285, 0, 0.5608], ["O", "2a", 0.0735, 0, 0.9248], ["O", "2a", 0.127, 0, 0.245], ["O", "2a", 0.1935, 0, 0.6727], ["O", "2a", 0.2475, 0, 0.9548], ["O", "2a", 0.3659, 0, 0.478], ["O", "2a", 0.6141, 0, 0.1747], ["O", "2a", 0.7501, 0, 0.7058], ["O", "2a", 0.7858, 0, 0.9693], ["O", "2a", 0.8491, 0, 0.4249], ["O", "2a", 0.9879, 0, 0.3558], ["O", "4b", 0.0581, 0.2953, 0.66], ["O", "4b", 0.2178, 0.2927, 0.4862], ["O", "4b", 0.2584, 0.2127, 0.162], ["O", "4b", 0.4263, 0.2079, 0.9642]], "relaxed_in": "r²SCAN", "starting_structure": "a calculated one from the Materials Project"}, "ground_state": {"method": "r²SCAN", "program": "dft", "energy_above_hull_meV_per_atom": 31, "magnetic_order": "none"}, "notes_on_the_results": {"notes": ["Every transition is moved up by 1.24 eV, which makes the least direct gap 4.84 eV, as in HSE06. That is also its band gap, to within 0.02 eV.", "The transition across r²SCAN's least direct gap, at Γ, is weak: its Kane energy 2|p|²/m is 0.06 eV, as a mean over polarisations. The first transition at that point whose mean Kane energy is 1 eV or more lies 1.59 eV higher.", "Direct absorption that is under 1 per μm, but can still matter in a thick piece, begins at the least direct gap of 4.84 eV.", "Some polarisation reaches 1 per μm at 5.68 eV, and at 6.26 eV all of them do, a spread of 0.58 eV. The first polarisation lies nearly perpendicular to the ab plane and the last at 3° from a, 78° apart.", "The onsets share the error of HSE06's gap. In our tests on crystals other than halides to which it gave 4 to 6 eV, HSE06 missed 14 measured band gaps by 0.4 eV on average, nearly always too narrow, and 28 edges of absorption by as much, either way.", "The remaining notes are on the crystal's structure and ground state.", "Learned potentials relaxed some other structures of this formula and put them higher, and DFT didn't calculate them, so one may still be lower."]}, "run_times": {"this_property": ["HSE06 single point with band energies (30 atoms, 24 k-points, bands at 3 k-points): 35 s on 16 vCPUs (AMD EPYC).", "r²SCAN single point with independent-particle optics (30 atoms, 48 k-points, 12-point k-mesh for the optics, 191 bands, k·p interpolation between the k-points): 57 s on 4 vCPUs (Intel Xeon 6975P-C).", "r²SCAN single point with independent-particle optics (30 atoms, 48 k-points, 1 k-point for the optics, 48 empty bands): 86 s on 4 vCPUs (Intel Xeon Platinum 8488C).", "Together these used 19 vCPU-minutes."]}}